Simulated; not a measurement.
{"formula": "Rb2PdSe16", "space_group": "P-4b2", "property": "band gap", "method": {"name": "HSE06, without phonons or spin–orbit coupling, but for the values that name the coupling", "program": "dft", "known_error": "In our tests on nine compounds of Pd, Pt or Ir without moments, none an oxide, fluoride or chloride, HSE06 missed the measured gap by 0.3 eV on average, either way."}, "notes": ["HSE06's band edges were sought on its k-mesh, at points where the ground state's bands lie at or near their edges, and where its own levels pointed to a narrower gap. So a place that symmetry doesn't fix is usually taken from those bands, and is only rough.", "Coordinates of k are in the reciprocal axes of the conventional cell."], "structure": {"cell": {"a": 12.687, "c": 6.873}, "sites": [["Rb", "2a", 0, 0, 0], ["Rb", "2d", 0, 0.5, 0.5], ["Pd", "2b", 0, 0, 0.5], ["Se", "8i", 0.0346, 0.1886, 0.4667], ["Se", "8i", 0.0777, 0.6923, 0.09], ["Se", "8i", 0.0813, 0.3062, 0.9079], ["Se", "8i", 0.2016, 0.7875, 0.6316]], "relaxed_in": "r²SCAN+rVV10", "starting_structure": "a calculated one from the Materials Project"}, "values": {"band_gap_eV": 1.61, "gap_type": "indirect", "valence_top_at": "Γ", "conduction_bottom_at": "near k = (0.5, 0.5, 0.41)", "least_direct_gap_eV": 1.76, "least_direct_gap_at": "Γ", "band_gap_with_spin_orbit_eV": 1.59}, "ground_state": {"method": "r²SCAN+rVV10", "program": "dft", "energy_above_hull_meV_per_atom": 0, "band_gap_eV": 1.1, "magnetic_order": "none"}, "notes_on_the_results": {"notes": ["The gap with spin–orbit coupling is HSE06's, less the 0.02 eV that the coupling takes from the gap in r²SCAN on this structure."]}, "run_times": {"this_property": ["HSE06 single point with band energies (38 atoms, 4 k-points, bands at 6 k-points): 2.3 min on 32 vCPUs (Intel Xeon).", "r²SCAN single point (38 atoms, 8 k-points): 46 s on 4 vCPUs (Intel Xeon).", "r²SCAN single point (38 atoms, 54 k-points): 51 s on 16 vCPUs (Intel Xeon).", "r²SCAN single point with band energies, 3 runs (38 atoms, 8 k-points): from 12 s (bands at 7 k-points) to 37 s (bands at 31 k-points) on 16 vCPUs (AMD EPYC), summing to 64 s.", "r²SCAN+SOC single point with band energies (38 atoms, 8 k-points, with a search for the band edges over many further k-points): 8.6 min on 16 vCPUs (Intel Xeon).", "Together these used 4.1 vCPU-hours.", "Of these, the runs added for a study of the band edges with spin–orbit coupling (methods run: r²SCAN, r²SCAN+SOC) used 2.9 vCPU-hours.", "A calculation may also rest on runs that weren't added for it."]}}